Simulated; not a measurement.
{"material": "amorphous Al₀.₉Ti₀.₁O₁.₅₅ on monolayer WS₂", "family": "amorphous insulators on monolayer channels", "design": {"channel": "WS2", "host": "Al", "guest": "Ti", "share": 0.1, "nitrogen": 0}, "what": "one periodic stack of amorphous Al₀.₉Ti₀.₁O₁.₅₅ and monolayer WS₂, with two interfaces", "formula": "Al46Ti5W12H8O83S24", "method": "A stack is periodic, with one perfect trigonal prismatic sheet of 12 formula units between the two faces of a film of the insulator. The film was melted and quenched alone by the learned potential PET-MAD, with every mass set to 25 u, and four hydrogens on each face, which extra anions balance (two H₂O in an oxide). Restraints kept it within 21 Å, the anions apart, and each hydrogen on an anion near its face. That potential, with D3's dispersion, laid the sheet on the film and set the stack's height. Then r²SCAN+rVV10 relaxed its atoms for up to about eight steps at Γ, and r²SCAN at one other k-point lined up the sheet and the film's middle by the potentials at their atoms. The insulator's edges are medians over 6 cells of the glass alone, which PET-MAD quenched and r²SCAN relaxed. They are from PBE0 with 1/ε∞ of exact exchange, in one snapshot of PET-MAD's zero-point and 300 K vibrations. The sheet is cut from the 2H crystal, as r²SCAN+rVV10 relaxes that. Its edges are the free sheet's in HSE06, each moved as spin–orbit coupling moves r²SCAN's. The code is our DFT code, but for the crystal, the spin–orbit shifts and the glass's ε∞, which are VASP's.", "check_against_measurements": {"summary": "This method failed its check, against 20 barriers for holes by photoemission on MoS₂ and WS₂ of one or more layers. A change of insulator was 1.31 eV off (root mean square), where 0.5 was allowed and predicting no change gives 1.28. The values were 1.0 eV off, and the worst, one each of TiO₂ and ZnO, 2.5 eV. Three changes of channel on silica were 0.95 eV off, against 0.57. Six conduction edges by internal photoemission were from 0.4 eV too low to 1.4 eV too high. These figures are from before hydrogen was tethered to the anions in the melt. The channel's gap, which the barrier for electrons subtracts, is unchecked, as are the density, the permittivity and the bonds.", "properties": {}}, "caveats": ["The barriers rest on the dipoles of the film's faces, which the potential and the assumed amount of hydrogen set, and the standard errors leave that out. The potential feels no long-range field, and nothing keeps a film unpolarised. So a stack's barriers are for the film's middle, between faces whose own can differ by 2 eV. An insulator that is grown on a sheet may meet it quite differently, and its screening of the sheet's gap isn't included.", "A stack has a gap if r²SCAN gives it over 0.3 eV at its one k-point. The others are averaged in, and the mean is unsound if they are the majority.", "By our own rule, a cell is partly crystallised if its cations' strongest Bragg peak is over half a perfect crystal's. Glassy ones have 0.15 to 0.4 of it, and some lie between.", "The hybrid's gaps of these glasses can miss those of real films by about 2 eV either way. Silica's is 9.9 eV against a measured 8.9 (Afanas'ev and Stesmans, 2000).", "The quick quench leaves defects in some films, such as molecules of water, or silicon with under four anions."], "against_photoemission": "This very pair wasn't compared. In the check's Al₂O₃ on monolayer WS₂, the barrier for holes is 0.32 eV above one group's measured value. This design may miss by another amount.", "this_stack": {"electron_barrier_ev": 2.251, "hole_barrier_ev": 2.63, "r2scan_gap_at_one_k_point_ev": 2.444}, "mean_of_all_stacks": {"electron_barrier_ev": 1.7, "hole_barrier_ev": 3.183, "percent_with_a_gap": 100.0}, "partly_crystallised": false, "strongest_bragg_peak_of_the_cations": 0.207, "closest_pair_across_without_hydrogen": {"atoms": "S–O", "angstrom": 2.87}, "hydrogens_on_no_anion": 0, "oxygens_with_two_or_more_hydrogens": 1, "quench_ps": 13.8, "structure_from_learned_potential": {"lattice_angstrom": [[10.97, 0.0, 0.0], [-5.485, 9.5, 0.0], [0.0, 0.0, 25.335]], "sites_fractional": [["W", 0.178, 0.659, 0.0482], ["S", 0.8443, 0.3252, 0.9883], ["S", 0.8469, 0.3269, 0.1102], ["W", 0.3445, 0.9919, 0.0484], ["S", 0.0101, 0.6578, 0.9866], ["S", 0.012, 0.6614, 0.1095], ["W", 0.1778, 0.1581, 0.0474], ["S", 0.8428, 0.8242, 0.9864], ["S", 0.8448, 0.8264, 0.1095], ["W", 0.345, 0.4926, 0.0474], ["S", 0.0117, 0.1595, 0.9855], ["S", 0.0117, 0.1593, 0.1092], ["W", 0.5112, 0.8256, 0.0483], ["S", 0.1779, 0.4932, 0.986], ["S", 0.1795, 0.4926, 0.1088], ["W", 0.5113, 0.3249, 0.049], ["S", 0.1787, 0.9919, 0.9859], ["S", 0.1773, 0.9922, 0.1096], ["W", 0.6773, 0.6583, 0.0485], ["S", 0.3462, 0.3255, 0.9861], ["S", 0.343, 0.3254, 0.1089], ["W", 0.8447, 0.9924, 0.0476], ["S", 0.5126, 0.6596, 0.9864], ["S", 0.5104, 0.6586, 0.1099], ["W", 0.6774, 0.1581, 0.0492], ["S", 0.3445, 0.8253, 0.9866], ["S", 0.3436, 0.8246, 0.11], ["W", 0.8446, 0.493, 0.0493], ["S", 0.5123, 0.1592, 0.9874], ["S", 0.5104, 0.1583, 0.1107], ["W", 0.0111, 0.8261, 0.0476], ["S", 0.6774, 0.4908, 0.9881], ["S", 0.6778, 0.4931, 0.1109], ["W", 0.0131, 0.3262, 0.0479], ["S", 0.6778, 0.9929, 0.9866], ["S", 0.6787, 0.9917, 0.11], ["O", 0.6614, 0.1006, 0.4236], ["O", 0.8954, 0.2583, 0.4904], ["Al", 0.4893, 0.9893, 0.3935], ["O", 0.0235, 0.96, 0.7437], ["Al", 0.0499, 0.4355, 0.3356], ["O", 0.8019, 0.7534, 0.5662], ["O", 0.0257, 0.7249, 0.7288], ["O", 0.7735, 0.7133, 0.7877], ["O", 0.9047, 0.2441, 0.5844], ["Al", 0.5965, 0.3581, 0.7351], ["O", 0.4224, 0.4107, 0.3236], ["O", 0.4089, 0.4861, 0.8213], ["O", 0.2767, 0.2352, 0.4121], ["Al", 0.0256, 0.8135, 0.4569], ["Al", 0.2596, 0.0931, 0.5974], ["O", 0.6561, 0.6299, 0.2754], ["Al", 0.9289, 0.679, 0.5671], ["O", 0.9161, 0.9804, 0.8717], ["O", 0.4054, 0.1593, 0.3307], ["Al", 0.3438, 0.7551, 0.2999], ["Al", 0.9275, 0.5806, 0.6866], ["Al", 0.0246, 0.8535, 0.6803], ["O", 0.2743, 0.844, 0.7786], ["O", 0.3899, 0.1251, 0.2386], ["O", 0.4307, 0.5141, 0.7029], ["O", 0.9596, 0.6742, 0.2817], ["O", 0.3153, 0.3624, 0.5145], ["Al", 0.5897, 0.8518, 0.8059], ["Al", 0.3503, 0.7965, 0.7248], ["Al", 0.0313, 0.1583, 0.8621], ["Al", 0.4375, 0.6332, 0.6512], ["O", 0.4371, 0.9721, 0.7036], ["O", 0.4381, 0.9267, 0.3285], ["O", 0.6299, 0.7568, 0.8495], ["Al", 0.8889, 0.1134, 0.5356], ["O", 0.4926, 0.8419, 0.4274], ["Al", 0.8283, 0.8014, 0.8553], ["Al", 0.8333, 0.8518, 0.7437], ["O", 0.7644, 0.4858, 0.4581], ["Ti", 0.7007, 0.4006, 0.5199], ["O", 0.8425, 0.8143, 0.6777], ["O", 0.7302, 0.6199, 0.8812], ["O", 0.0927, 0.5653, 0.2008], ["Al", 0.5072, 0.1341, 0.6643], ["O", 0.0183, 0.8122, 0.8427], ["O", 0.1804, 0.9418, 0.3328], ["Al", 0.0989, 0.6481, 0.2592], ["O", 0.9322, 0.4237, 0.2861], ["Al", 0.145, 0.4802, 0.689], ["O", 0.8243, 0.449, 0.8807], ["O", 0.3705, 0.0226, 0.4248], ["O", 0.9698, 0.6948, 0.6339], ["O", 0.1037, 0.9871, 0.4275], ["O", 0.1709, 0.6212, 0.3215], ["O", 0.0364, 0.3224, 0.8714], ["Al", 0.3727, 0.2993, 0.809], ["O", 0.1971, 0.1821, 0.8393], ["O", 0.6124, 0.2031, 0.7409], ["Ti", 0.4606, 0.0455, 0.7792], ["O", 0.6482, 0.3946, 0.2631], ["O", 0.7431, 0.9407, 0.764], ["Al", 0.3305, 0.3269, 0.6778], ["O", 0.2829, 0.0878, 0.5259], ["Al", 0.7956, 0.3018, 0.7062], ["Al", 0.9706, 0.3913, 0.5434], ["O", 0.9975, 0.1715, 0.7904], ["O", 0.8813, 0.4909, 0.5553], ["O", 0.8574, 0.2962, 0.7775], ["O", 0.0465, 0.7706, 0.5187], ["Al", 0.2849, 0.3704, 0.3699], ["O", 0.2733, 0.2613, 0.7445], ["Al", 0.092, 0.7444, 0.7944], ["O", 0.3966, 0.1464, 0.8084], ["O", 0.852, 0.1656, 0.6968], ["O", 0.6854, 0.2041, 0.6455], ["O", 0.47, 0.2769, 0.6843], ["O", 0.5658, 0.6604, 0.4938], ["Al", 0.852, 0.2135, 0.4229], ["Al", 0.7472, 0.7937, 0.5056], ["Al", 0.8139, 0.4818, 0.2901], ["O", 0.1396, 0.9828, 0.6411], ["Al", 0.7311, 0.6732, 0.3403], ["Al", 0.7953, 0.1315, 0.6318], ["O", 0.4274, 0.6727, 0.2776], ["O", 0.0132, 0.701, 0.4027], ["Al", 0.4774, 0.5088, 0.5361], ["Al", 0.0225, 0.7863, 0.339], ["O", 0.3346, 0.5196, 0.411], ["Al", 0.6028, 0.9707, 0.4777], ["O", 0.4139, 0.0812, 0.6045], ["O", 0.1793, 0.4707, 0.7586], ["O", 0.1444, 0.4619, 0.5555], ["O", 0.9074, 0.0976, 0.4032], ["Al", 0.4662, 0.294, 0.2806], ["O", 0.8917, 0.8363, 0.3489], ["Ti", 0.4895, 0.6716, 0.4263], ["Al", 0.2303, 0.383, 0.5848], ["O", 0.615, 0.6914, 0.3798], ["Al", 0.8369, 0.1253, 0.7627], ["O", 0.9238, 0.3905, 0.3922], ["Al", 0.4413, 0.0696, 0.5349], ["O", 0.0483, 0.577, 0.8191], ["Al", 0.1228, 0.1241, 0.7722], ["Al", 0.2772, 0.0776, 0.3853], ["O", 0.8175, 0.0016, 0.5996], ["Al", 0.3324, 0.9923, 0.291], ["O", 0.4462, 0.7326, 0.7647], ["O", 0.1877, 0.3714, 0.6563], ["Al", 0.7564, 0.8298, 0.6218], ["Al", 0.609, 0.5841, 0.8258], ["O", 0.8597, 0.8158, 0.454], ["O", 0.7622, 0.4542, 0.7076], ["O", 0.4158, 0.3983, 0.2301], ["Al", 0.8713, 0.5198, 0.4048], ["O", 0.6042, 0.468, 0.552], ["O", 0.1343, 0.3422, 0.3393], ["O", 0.2885, 0.2609, 0.6102], ["O", 0.5674, 0.416, 0.7944], ["O", 0.5933, 0.2193, 0.514], ["O", 0.2589, 0.8211, 0.256], ["O", 0.2904, 0.6582, 0.6773], ["O", 0.4853, 0.943, 0.5259], ["Ti", 0.0292, 0.4044, 0.8109], ["O", 0.7475, 0.9573, 0.5016], ["O", 0.4049, 0.5401, 0.5924], ["Ti", 0.2153, 0.1837, 0.4851], ["O", 0.0525, 0.1291, 0.5175], ["Al", 0.3653, 0.5441, 0.7639], ["O", 0.7742, 0.5366, 0.352], ["Al", 0.9296, 0.9561, 0.4044], ["O", 0.5651, 0.9944, 0.8181], ["O", 0.5925, 0.7832, 0.6454], ["O", 0.976, 0.4512, 0.6835], ["Al", 0.4642, 0.5425, 0.275], ["H", 0.4029, 0.1158, 0.2016], ["H", 0.0314, 0.4652, 0.2035], ["H", 0.422, 0.3949, 0.1922], ["H", 0.6626, 0.5459, 0.2615], ["H", 0.085, 0.8988, 0.86], ["H", 0.8419, 0.4057, 0.9108], ["H", 0.9158, 0.5115, 0.8644], ["H", 0.77, 0.5566, 0.8857]]}, "structure_after_r2scan": {"lattice_angstrom": [[10.97, 0.0, 0.0], [-5.485, 9.5, 0.0], [0.0, 0.0, 25.335]], "sites_fractional": [["W", 0.1858, 0.6434, 0.0436], ["S", 0.8523, 0.3096, 0.9829], ["S", 0.8541, 0.3102, 0.106], ["W", 0.3525, 0.9761, 0.0433], ["S", 0.0184, 0.6422, 0.9813], ["S", 0.0199, 0.6459, 0.1051], ["W", 0.1862, 0.1431, 0.0428], ["S", 0.851, 0.809, 0.9816], ["S", 0.8534, 0.8111, 0.1051], ["W", 0.3529, 0.4772, 0.0433], ["S", 0.0205, 0.1451, 0.9809], ["S", 0.0199, 0.1433, 0.1048], ["W", 0.5193, 0.8099, 0.0435], ["S", 0.1871, 0.478, 0.9813], ["S", 0.1872, 0.4774, 0.1053], ["W", 0.5193, 0.3092, 0.0444], ["S", 0.1864, 0.9764, 0.9808], ["S", 0.1854, 0.9764, 0.1049], ["W", 0.6855, 0.6429, 0.044], ["S", 0.3546, 0.3107, 0.9814], ["S", 0.3514, 0.3093, 0.1051], ["W", 0.8526, 0.9771, 0.0428], ["S", 0.5199, 0.6433, 0.9815], ["S", 0.5188, 0.6434, 0.1057], ["W", 0.6856, 0.1425, 0.0442], ["S", 0.3527, 0.8096, 0.9814], ["S", 0.3522, 0.8095, 0.1056], ["W", 0.8528, 0.4773, 0.0445], ["S", 0.52, 0.1436, 0.9819], ["S", 0.5183, 0.1416, 0.106], ["W", 0.0191, 0.8101, 0.0428], ["S", 0.6849, 0.475, 0.9834], ["S", 0.6858, 0.4768, 0.1066], ["W", 0.0212, 0.3113, 0.0434], ["S", 0.6853, 0.977, 0.9813], ["S", 0.6865, 0.9758, 0.1055], ["O", 0.6602, 0.1059, 0.4246], ["O", 0.8935, 0.2639, 0.4909], ["Al", 0.488, 0.995, 0.3943], ["O", 0.0191, 0.9625, 0.7455], ["Al", 0.0515, 0.442, 0.337], ["O", 0.801, 0.7596, 0.5673], ["O", 0.0219, 0.7272, 0.7303], ["O", 0.7677, 0.716, 0.7884], ["O", 0.8994, 0.2482, 0.585], ["Al", 0.594, 0.361, 0.737], ["O", 0.4225, 0.4167, 0.3251], ["O", 0.4038, 0.4897, 0.8227], ["O", 0.276, 0.2407, 0.4135], ["Al", 0.0255, 0.8191, 0.4581], ["Al", 0.2573, 0.0966, 0.5992], ["O", 0.6561, 0.6373, 0.277], ["Al", 0.9261, 0.6832, 0.5682], ["O", 0.9109, 0.9811, 0.8718], ["O", 0.405, 0.165, 0.3321], ["Al", 0.3438, 0.7611, 0.3007], ["Al", 0.9238, 0.5838, 0.6875], ["Al", 0.0215, 0.8573, 0.6821], ["O", 0.2703, 0.8474, 0.7804], ["O", 0.3892, 0.1298, 0.2401], ["O", 0.4275, 0.5184, 0.7044], ["O", 0.9598, 0.68, 0.2824], ["O", 0.3178, 0.3662, 0.516], ["Al", 0.5861, 0.8559, 0.8082], ["Al", 0.3471, 0.8007, 0.7266], ["Al", 0.0274, 0.1596, 0.8636], ["Al", 0.435, 0.6377, 0.6526], ["O", 0.4336, 0.9766, 0.7058], ["O", 0.4379, 0.9328, 0.3294], ["O", 0.6257, 0.7591, 0.8512], ["Al", 0.887, 0.1188, 0.5366], ["O", 0.4911, 0.8475, 0.4287], ["Al", 0.8242, 0.8017, 0.8562], ["Al", 0.8285, 0.8554, 0.745], ["O", 0.7643, 0.4923, 0.4594], ["Ti", 0.7003, 0.4055, 0.5212], ["O", 0.8399, 0.8194, 0.6789], ["O", 0.724, 0.6183, 0.8814], ["O", 0.1047, 0.5732, 0.2016], ["Al", 0.5045, 0.1377, 0.6663], ["O", 0.0115, 0.8104, 0.8444], ["O", 0.1791, 0.948, 0.334], ["Al", 0.097, 0.6478, 0.2606], ["O", 0.9385, 0.4366, 0.2862], ["Al", 0.1415, 0.4834, 0.6901], ["O", 0.81, 0.4381, 0.8759], ["O", 0.3689, 0.0272, 0.4259], ["O", 0.9659, 0.699, 0.6352], ["O", 0.1031, 0.9923, 0.4287], ["O", 0.1729, 0.6269, 0.3236], ["O", 0.0305, 0.3228, 0.8732], ["Al", 0.3689, 0.3033, 0.8106], ["O", 0.1936, 0.185, 0.8407], ["O", 0.61, 0.2065, 0.7425], ["Ti", 0.4574, 0.0497, 0.7815], ["O", 0.6486, 0.3975, 0.2649], ["O", 0.7387, 0.9446, 0.7658], ["Al", 0.3281, 0.3307, 0.6794], ["O", 0.2794, 0.0898, 0.5277], ["Al", 0.7933, 0.3053, 0.7073], ["Al", 0.9694, 0.3957, 0.5441], ["O", 0.9946, 0.1752, 0.7919], ["O", 0.8812, 0.4958, 0.5564], ["O", 0.8562, 0.3007, 0.7779], ["O", 0.0442, 0.7742, 0.5199], ["Al", 0.2854, 0.3765, 0.3714], ["O", 0.2698, 0.2638, 0.7458], ["Al", 0.0881, 0.7455, 0.796], ["O", 0.3968, 0.1528, 0.8112], ["O", 0.8498, 0.1685, 0.6976], ["O", 0.6824, 0.2076, 0.6471], ["O", 0.4673, 0.2802, 0.6862], ["O", 0.565, 0.6663, 0.4954], ["Al", 0.8507, 0.2185, 0.4235], ["Al", 0.7466, 0.7996, 0.5065], ["Al", 0.8147, 0.4887, 0.2911], ["O", 0.1384, 0.9872, 0.6434], ["Al", 0.7297, 0.6789, 0.3422], ["Al", 0.7921, 0.1351, 0.6327], ["O", 0.427, 0.678, 0.2782], ["O", 0.0122, 0.7069, 0.4035], ["Al", 0.4782, 0.5144, 0.5376], ["Al", 0.0216, 0.792, 0.3395], ["O", 0.332, 0.5235, 0.4134], ["Al", 0.6014, 0.9761, 0.4788], ["O", 0.4115, 0.0848, 0.6064], ["O", 0.1756, 0.4729, 0.7596], ["O", 0.1429, 0.4625, 0.5556], ["O", 0.9066, 0.1031, 0.4039], ["Al", 0.4665, 0.2989, 0.2819], ["O", 0.8904, 0.8414, 0.3501], ["Ti", 0.4867, 0.6765, 0.4284], ["Al", 0.2301, 0.3868, 0.5858], ["O", 0.6129, 0.6939, 0.3824], ["Al", 0.8346, 0.1291, 0.7635], ["O", 0.922, 0.3957, 0.3925], ["Al", 0.439, 0.0736, 0.5368], ["O", 0.0459, 0.5785, 0.8208], ["Al", 0.1193, 0.1269, 0.7736], ["Al", 0.2765, 0.0831, 0.3865], ["O", 0.8151, 0.0057, 0.6005], ["Al", 0.3306, 0.9968, 0.2922], ["O", 0.4426, 0.7369, 0.7665], ["O", 0.1859, 0.3761, 0.6572], ["Al", 0.754, 0.8343, 0.623], ["Al", 0.6031, 0.5873, 0.8267], ["O", 0.8598, 0.8221, 0.4552], ["O", 0.759, 0.4574, 0.7089], ["O", 0.4171, 0.4044, 0.2313], ["Al", 0.8707, 0.5258, 0.406], ["O", 0.6077, 0.4767, 0.5538], ["O", 0.1344, 0.3472, 0.3407], ["O", 0.2875, 0.2648, 0.6119], ["O", 0.5628, 0.42, 0.7954], ["O", 0.5885, 0.2247, 0.5151], ["O", 0.2563, 0.825, 0.2577], ["O", 0.2875, 0.6619, 0.6791], ["O", 0.4858, 0.9494, 0.5276], ["Ti", 0.0264, 0.4059, 0.8124], ["O", 0.7466, 0.963, 0.5022], ["O", 0.4043, 0.5446, 0.5937], ["Ti", 0.2144, 0.1881, 0.4865], ["O", 0.0518, 0.1353, 0.5192], ["Al", 0.3614, 0.5484, 0.7652], ["O", 0.774, 0.543, 0.3531], ["Al", 0.9294, 0.9621, 0.4055], ["O", 0.5606, 0.9979, 0.8207], ["O", 0.5907, 0.7875, 0.6475], ["O", 0.9729, 0.4549, 0.6841], ["Al", 0.4637, 0.5478, 0.2762], ["H", 0.3947, 0.1173, 0.2028], ["H", 0.045, 0.4727, 0.2029], ["H", 0.4281, 0.4027, 0.1937], ["H", 0.665, 0.5567, 0.2624], ["H", 0.0788, 0.8958, 0.8623], ["H", 0.824, 0.3893, 0.9051], ["H", 0.9043, 0.5049, 0.8627], ["H", 0.7605, 0.5521, 0.8841]]}, "definitions": "The barrier for holes is the channel's valence edge less the insulator's, and that for electrons is the insulator's conduction edge less the channel's. By our own rule, the glass's valence edge passes over one filled level for every 20 anions, which in oxides usually puts it 0.2 to 0.7 eV under the highest, and with nitrogen can put it further. Its conduction edge passes over up to as many empty levels that are spread over fewer than ten atoms.", "run_times": ["r²SCAN and HSE06 on the channel in our DFT code, 2 runs (3 to 12 atoms): 22 to 28 s each on 16 vCPUs (AMD EPYC, Intel Xeon).", "melt, quench and vibrations of the glass with PET-MAD, 6 runs (125 atoms): 1,057 to 2,979 s each on 4 vCPUs (AMD EPYC, Intel Xeon).", "r²SCAN relaxation of the glass in our DFT code, 6 runs (125 atoms): 115 to 722 s each on 16 vCPUs (AMD EPYC, Intel Xeon).", "levels of the glass in our DFT code, once with HSE06 and twice with dielectric-dependent PBE0, 6 runs (125 atoms): 191 to 329 s each on 16 vCPUs (AMD EPYC).", "melt and quench of the film with PET-MAD, 16 runs (142 atoms): 2,288 to 2,883 s each on 4 vCPUs (AMD EPYC).", "relaxation of the sheet on the film with PET-MAD and D3, 16 runs (178 atoms): 428 to 734 s each on 4 vCPUs (AMD EPYC).", "r²SCAN+rVV10 relaxation of the stack in our DFT code, 16 runs (178 atoms): 55 to 167 s each on 16 vCPUs (AMD EPYC, Intel Xeon)."]}